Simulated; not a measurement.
{"formula": "Mg3(BO3)2", "space_group": "Pnnm", "property": "the electronic and static permittivities, Born charges and optical vibrations at Γ", "method": {"name": "the dielectric response, starting from the crystal as relaxed in r²SCAN+D4", "program": "our DFT code", "run_in": "r²SCAN+D4", "as_run": ["Our DFT code calculated the response to a field by perturbation theory in r²SCAN, and the vibrations at Γ from displacements in r²SCAN+D4, for the relaxed crystal."], "by_quantity": ["birefringence: r²SCAN, of the electrons alone, at long wavelengths; in size", "electronic permittivity: r²SCAN", "refractive index: r²SCAN, of the electrons alone, at long wavelengths"], "in_general": "Perturbation theory gives the electronic permittivity and, except in most magnets, the Born charges. Where it can't take the ground state's functional, another stands in. Harmonic vibrations give the ions' part. Against measurements, r²SCAN's electronic permittivity was typically 5% off (HSE06's 2%), at worst 31% high or 66% low, and the top frequency 3%. Across 120 crystals, r²SCAN's static permittivity was typically 4% off below 20, and 21% above. Our DFT code gives the electrons' response and force constants. A repeat uses VASP. Our own scripts take slopes where runs give only forces or Berry phases, impose symmetry and sum rules, find the modes, and apply Gonze and Lee's formulas."}, "notes": ["Our DFT code calculated the response to a field by perturbation theory in r²SCAN, and the vibrations at Γ from displacements in r²SCAN+D4, for the relaxed crystal."], "values": {"electronic_permittivity": "2.75 (in r²SCAN)", "static_permittivity": 7.0, "refractive_index": "1.659 (in r²SCAN)", "birefringence": "0.019 (in r²SCAN)", "lowest_optical_vibration_at_Γ_in_cm⁻¹": 157, "highest_vibration_at_Γ_without_the_longitudinal_shift_in_cm⁻¹": 1331, "highest_vibration_at_Γ_with_the_longitudinal_shift_in_cm⁻¹": 1426}, "structure": {"cell": {"a": 4.489, "b": 5.374, "c": 8.386}, "sites": [["Mg", "2a", 0, 0, 0], ["Mg", "4f", 0, 0.5, 0.1866], ["B", "4g", 0.4536, 0.2558, 0], ["O", "4g", 0.2506, 0.6789, 0], ["O", "8h", 0.2024, 0.7043, 0.3606]], "relaxed_in": "r²SCAN+D4", "starting_structure": "a measured one from the Crystallography Open Database"}, "notes_on_the_results": {"notes": ["Electronic permittivity ε∞, with the ions held: 2.79 along a, 2.73 along b and 2.73 along c, with a mean of 2.75. Well below the gap and above the vibrations, the mean gives a refractive index of 1.659, and the birefringence is 0.019.", "Born charges in e, as means over directions: Mg1 +2.00 (principal values +1.62, +2.12 and +2.25), Mg2 +2.12, B +2.11 (principal values +1.35, +2.32 and +2.65), O1 −1.79 (principal values −2.44, −1.65 and −1.29), O2 −1.71 (principal values −2.24, −1.50 and −1.40).", "Static permittivity, with the ions free and the cell held: 7.29 along a, 6.90 along b and 6.85 along c, with a mean of 7.02. Of the 4.26 that the ions add to the mean, 0.78 comes from the vibration at 373 cm⁻¹ (kinetic energy 58% Mg and 41% O), 0.68 from that at 347 cm⁻¹ (72% Mg and 22% O) and 0.49 from that at 434 cm⁻¹ (51% Mg and 47% O). The lowest vibration that adds 0.1 or more is at 157 cm⁻¹ (59% O, 28% Mg and 13% B), and adds 0.14. The polar vibrations' mean frequency, weighted by what each adds and taken over inverse squares, is 351 cm⁻¹.", "Optical vibrations at Γ, without the longitudinal shift, run from 157 to 1331 cm⁻¹, and number 63. The lowest one's kinetic energy is 59% O, 28% Mg and 13% B, and the highest one's 70% B and 29% O. With the field that a long polar wave brings, the highest frequency in any direction is 1426 cm⁻¹."]}, "run_times": {"this_calculation": ["Our DFT code, r²SCAN+D4 finite-difference Γ-point phonons with their ground state (22 atoms, 48 k-points): 3.2 min on 16 vCPUs (Intel Xeon).", "Our DFT code, r²SCAN DFPT permittivity and Born charges with their ground state (22 atoms, 48 k-points, further k-points of its own for the field's response): 8 s on 16 vCPUs (AMD EPYC).", "Together these used 53 vCPU-minutes."]}}